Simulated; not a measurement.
{"formula": "Sr3BiMn2Ti2O12", "space_group": "C2/m", "property": "band gap and magnetic moments under pressure", "method": {"name": "r²SCAN+U (U = 1.7 eV on Mn and 1.4 eV on Ti), from cells of slightly less and more volume with the shape and atoms relaxed, at 0 K", "program": "dft", "known_error": "In our tests of r²SCAN on nine mostly stiff crystals without moments, the gap's dE/d ln V was on average 1.0 eV from the measured one and its dE/dP 7 meV per GPa, though a soft crystal's error per GPa can be many times that, and those tests say nothing of a magnet's slopes."}, "notes": ["The slopes leave out spin–orbit coupling, which can change them.", "The remaining notes are on the crystal's structure and ground state.", "In our tests on oxides, the gap in r²SCAN with a U missed measured ones by 0.5 eV on average, and was about as often too wide as too narrow.", "r²SCAN+U can choose the wrong magnetic order, or give one to a crystal that really has none."], "caution": "Some of these results are doubtful; see the notes after them.", "values": {"gap_slope_with_pressure_meV_per_GPa": 1.6, "gap_slope_with_log_volume_eV": -0.3, "least_direct_gap_slope_with_log_volume_eV": -0.52, "log_moment_slope_with_log_volume": 0.41, "hydrostatic_bulk_modulus_GPa": 182}, "structure": {"cell": {"a": 9.609, "b": 5.442, "c": 9.563, "beta": 110.92}, "sites": [["Sr", "2a", 0, 0, 0], ["Sr", "4i", 0.2463, 0, 0.7445], ["Bi", "2d", 0, 0.5, 0.5], ["Mn", "4i", 0.1277, 0, 0.3764], ["Ti", "4i", 0.378, 0, 0.1262], ["O", "2b", 0, 0.5, 0], ["O", "2c", 0, 0, 0.5], ["O", "4e", 0.25, 0.25, 0], ["O", "4f", 0.25, 0.25, 0.5], ["O", "4i", 0.2699, 0, 0.2605], ["O", "8j", 0.0087, 0.2468, 0.2524]], "relaxed_in": "r²SCAN+U (U = 1.7 eV on Mn and 1.4 eV on Ti)", "starting_structure": "a calculated one from the Materials Project"}, "ground_state": {"method": "r²SCAN+U", "program": "dft", "energy_above_hull_meV_per_atom": 45, "band_gap_eV": 1.24, "band_gap_with_spin_orbit_eV": 1.2, "magnetic_order": "antiferromagnetic"}, "notes_on_the_results": {"notes": ["With 2% less and more volume (steps of 0.02 in ln V), and the shape and atoms relaxed, in the same magnetic order, the pressure changes by +3.80 and −3.46 GPa, which is a bulk modulus of 182 GPa. Each 1% of volume changes a by 0.37%, b by 0.31% and c by 0.35%, and the angles too.", "The r²SCAN+U gap changes by +6 meV when squeezed and by −6 meV when stretched, so dE/d ln V is −0.30 eV and dE/dP is 1.6 meV per GPa.", "The least direct gap changes by +10 meV when squeezed and by −10 meV when stretched, so its dE/d ln V is −0.52 eV and its dE/dP is 2.9 meV per GPa.", "The integral of the spin density's size, which is 0.38 μB per atom, changes by −0.79% when squeezed and by +0.84% when stretched, so d ln m/d ln V is 0.41.", "A slope of under 1 eV in the volume is within the method's error, so even its sign is unsure.", "The remaining notes are on the crystal's structure and ground state.", "The crystal's relaxation began in space group R-3m with 20 atoms in the primitive cell, and didn't keep that symmetry.", "Against the structure on which the magnetic orders were first compared, the lowest one's relaxation strains the crystal by up to 1.8% and shifts atoms by up to 0.15 Å."]}, "run_times": {"this_property": ["r²SCAN+U relaxation in a fixed cell, 7 runs (40 atoms, 96 k-points, spin-polarised): from 67 s (2 steps) to 3.2 min (6 steps) on 16 vCPUs (Intel Xeon), summing to 14 min.", "r²SCAN+U single point with band energies, 3 runs (40 atoms, 96 k-points, spin-polarised): from 54 s (bands at 37 k-points) to 82 s (bands at 36 k-points) on 16 vCPUs (Intel Xeon), summing to 3.5 min.", "Together these used 4.6 vCPU-hours."]}}